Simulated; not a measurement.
{"formula": "C22H18CuEr2N2O18", "space_group": "P-1", "property": "magnetic ordering temperature, exchange couplings and magnons", "method": {"name": "r²SCAN+rVV10 fit to collinear orders' energies, with a classical Monte Carlo", "program": "Our DFT code and UppASD 6.0.2", "known_error": "Our tests had too few crystals with such spins to give its error."}, "notes": ["These values belong to the calculated collinear order, which may well not be the real one, and another order would have others.", "The couplings are from the energies of collinear orders, with the relaxed crystal held. 14 runs were made, in cells of up to 126 atoms. The k-meshes have 8 to 12 points.", "This fit gave KCuF₃ five times its measured temperature, so with spins on Cu its temperatures may be far too high.", "The model leaves out anisotropy, which can hold a collinear order against a small gain.", "The Curie–Weiss temperature is much rougher than an ordering temperature, and can have the wrong sign where couplings compete.", "A coupling's neighbours are the number of such pairs that an atom of its first site has, on average.", "With the same couplings, quantum spins S would have mean-field and Curie–Weiss temperatures (S + 1)/S times as large as these classical ones.", "The remaining notes are on the crystal's structure and ground state.", "Er is calculated as trivalent, with its 4f electrons held in the core, so their moment and levels are left out. Its PAW file is pslibrary's, regenerated with an added f projector that was set by agreement with VASP.", "r²SCAN binds monovalent Cu in oxides too weakly against divalent Cu and the metal, by about 0.1 eV for each Cu atom in our test against measurement. So it makes Cu₂O unstable against CuO and Cu, though the real one is stable.", "Without a U, the gap in r²SCAN+rVV10 of a compound with moments on an open d shell can be several times too narrow.", "r²SCAN+rVV10 can choose the wrong magnetic order, or give one to a crystal that really has none."], "caution": "Some of these results are doubtful; see the notes after them.", "structure": {"cell": {"a": 6.474, "b": 8.035, "c": 12.652, "alpha": 101.35, "beta": 88.28, "gamma": 103.94}, "sites": [["N", "2i", 0.2045, 0.8924, 0.0528], ["H", "2i", -0.0016, 0.9393, 0.3867], ["H", "2i", 0.0637, 0.6379, 0.9859], ["H", "2i", 0.0826, 0.2117, 0.3072], ["H", "2i", 0.1313, 0.8425, 0.2788], ["H", "2i", 0.1295, 0.3047, 0.4306], ["H", "2i", 0.2137, 0.8622, 0.5211], ["H", "2i", 0.3839, 0.9657, 0.4301], ["H", "2i", 0.339, 0.5206, 0.0659], ["H", "2i", 0.3583, 0.2669, 0.829], ["Er", "2i", 0.454, 0.5858, 0.6489], ["Cu", "1a", 0, 0, 0], ["C", "2i", 0.0769, 0.8322, 0.3601], ["C", "2i", 0.09, 0.3357, 0.6467], ["C", "2i", 0.1955, 0.7219, 0.036], ["C", "2i", 0.2598, 0.8485, 0.4368], ["C", "2i", 0.2921, 0.9215, 0.7733], ["C", "2i", 0.3488, 0.1947, 0.1169], ["C", "2i", 0.3497, 0.6597, 0.0788], ["C", "2i", 0.3574, 0.6941, 0.4089], ["C", "2i", 0.3619, 0.0095, 0.1132], ["C", "2i", 0.4761, 0.0428, 0.8416], ["C", "2i", 0.4831, 0.2215, 0.8615], ["O", "2i", 0.1089, 0.9294, 0.8019], ["O", "2i", 0.1212, 0.4142, 0.5673], ["O", "2i", 0.2069, 0.3958, 0.7303], ["O", "2i", 0.2067, 0.2157, 0.0576], ["O", "2i", 0.1944, 0.2578, 0.3635], ["O", "2i", 0.3356, 0.827, 0.6865], ["O", "2i", 0.3406, 0.6051, 0.3156], ["O", "2i", 0.4645, 0.6544, 0.4806], ["O", "2i", 0.4776, 0.3187, 0.1734]], "relaxed_in": "r²SCAN+rVV10", "starting_structure": "a measured one from the Crystallography Open Database"}, "values": {"curie_temperature_without_4f_moments_K": null, "mean_field_temperature_without_4f_moments_K": null, "curie_weiss_temperature_without_4f_moments_K": -0.29, "model_keeps_the_order": false, "magnon_bandwidth_meV": null, "mean_spins_with_what_they_induce_μB": {"Cu": 1.0}, "chief_couplings": [{"pair": "Cu–Cu", "distance_Å": 6.47, "neighbours": 2, "J_meV": -0.01}, {"pair": "Cu–Cu", "distance_Å": 8.04, "neighbours": 2, "J_meV": -0.03}, {"pair": "Cu–Cu", "distance_Å": 9.02, "neighbours": 2, "J_meV": 0.0}]}, "ground_state": {"method": "r²SCAN+rVV10", "program": "our DFT code", "energy_above_hull_meV_per_atom": 156, "magnetic_order_without_4f_moments": "ferromagnetic", "kind_of_order_is_decided_in_this_method": false}, "notes_on_the_results": {"notes": ["They are fitted to E = −Σ J e·e over pairs of unit vectors, so a positive J favours parallel spins. There are 4 couplings, out to 12.7 Å, which take in those of longer bonds. Of the couplings, 1 is too small to tell from none, and taken as none. The fit misses the energies by 0.00 meV per spin, where those energies span 0.08 meV per spin. The 4f spins of Er are left out, since those electrons are held in the core. So these results are for the other spins alone. In the real crystal the 4f spins couple to those, which can change the order, its temperature and its magnons, most where the other spins' own couplings are weak. One of the orders lies 0.08 meV per spin below the calculated order.", "All of one atom's couplings add up to: Cu −0.08 meV.", "Cooled in UppASD, the model ends in a spiral or canted state, 0.07 meV per spin below this order. In that state the Cu–Cu pairs at 6.47 Å that are parallel in this order have a mean cosine of −1.00, and the Cu–Cu pairs at 8.04 Å that are parallel in this order have a mean cosine of −1.00.", "In a classical Monte Carlo (UppASD) the cooled state orders at 0.11 K, against 0.29 K in mean field. Since that state isn't the collinear order that was calculated, neither of its temperatures is given as a value. In one direction its order has next to no stiffness, since its layers or chains are hardly coupled or since couplings cancel, and a lone layer or chain of such spins never quite orders. So the Monte Carlo's figure is only an estimate: the temperature at which the order spreads across the finite sample that was simulated, or across one of its layers. Whether and where the real crystal orders would depend on its anisotropy and on quantum fluctuations, which are left out.", "The remaining notes are on the crystal's structure and ground state.", "The crystal's relaxation moved far from the starting structure.", "The magnetic order is undecided, since the lowest states are too close to rank with confidence."]}, "run_times": {"this_property": ["Our DFT code, r²SCAN+rVV10 single point, 14 runs (126 atoms, spin-polarised): from 27 s to 51 s (both of those: 12 k-points) on 16 vCPUs (AMD EPYC), summing to 8.4 min.", "UppASD, classical Heisenberg Monte Carlo temperature scan with the model's ground state (1 spin and 3 couplings per cell, supercells of some thousands of spins): 43 s on 16 vCPUs (AMD EPYC).", "Together these used 2.4 vCPU-hours."]}}